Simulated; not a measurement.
{"formula": "NaMg4(AsO4)3", "space_group": "I-42d", "property": "spin–orbit splittings at the band edges", "method": {"name": "r²SCAN with spin–orbit coupling", "program": "dft", "known_error": "In our tests on 11 semiconductors with no atom heavier than tellurium, r²SCAN's split-off energies were typically 5% under the measured ones (in Carrier and Wei, arXiv:cond-mat/0403409), while its gaps are usually too narrow, and its spin splittings have had only one test against measurement (Sakano et al., arXiv:1205.3005)."}, "notes": ["The bands, and so the gap, were made self-consistent with spin–orbit coupling, with no atom moved.", "Coordinates of k are in the reciprocal axes of the conventional cell.", "The remaining notes are on the crystal's structure and ground state.", "The gap in r²SCAN is typically 20 to 30% too narrow, by our tests."], "values": {"r²SCAN_gap_without_the_coupling_eV": 4.38, "r²SCAN_gap_with_the_coupling_eV": 4.38, "valence_top_at": "near k = (0.46, 0.43, 0.44)", "conduction_bottom_at": "Γ", "valence_spin_splitting_meV": 1, "conduction_spin_splitting_meV": 0, "conduction_spin_splitting_coefficient_α_eV_Å": "under 0.05"}, "structure": {"cell": {"a": 6.81, "c": 19.163}, "sites": [["Na", "4a", 0, 0, 0], ["Mg", "8c", 0, 0, 0.2708], ["Mg", "8d", 0.2572, 0.25, 0.125], ["As", "4b", 0, 0, 0.5], ["As", "8d", 0.845, 0.25, 0.125], ["O", "16e", 0.0077, 0.2034, 0.1906], ["O", "16e", 0.0461, 0.224, 0.3491], ["O", "16e", 0.0579, 0.2068, 0.5441]], "relaxed_in": "r²SCAN", "starting_structure": "a measured one from the Crystallography Open Database"}, "ground_state": {"method": "r²SCAN", "program": "dft", "energy_above_hull_meV_per_atom": 0, "magnetic_order": "none"}, "notes_on_the_results": {"notes": ["Without the coupling, neither edge is a threefold level that lies clear of the other bands, so no split-off energy is given.", "Spins at the valence edge: the band's two branches lie within 1 meV of each other. The edge lies 0.164 Å⁻¹ from the zone-boundary point k = (0.5, 0.5, 0), where time reversal makes them meet, and 7.0 meV higher than the band there. That is more than the splitting, so the edge has been moved by something else, and no linear coefficient describes it.", "Spins at the conduction edge: the band's two branches lie within 1 meV of each other. Near Γ they have no splitting that is linear in k, or one with a coefficient under 0.05 eV Å."]}, "run_times": {"this_property": ["r²SCAN+SOC single point with band energies (40 atoms, 32 k-points, with a search for the band edges over many further k-points): 2.3 min on 16 vCPUs (AMD EPYC)."]}}